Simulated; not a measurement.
{"what": "The least recoil energy that knocks F off a surface, as in sputtering and in the ion step of plasma atomic layer etching", "surface": "fluorinated α-Al₂O₃(0001), with 15.3 bridging F per nm²", "kick": "It's given to the F atom, 25° from the outward normal, towards one azimuth that was drawn at random from those with no atom straight ahead.", "series": "Other records change the material, its ending, the modifier, its coverage, the kicked atoms or the angle.", "method": "Born–Oppenheimer molecular dynamics in plane-wave PAW DFT, with r²SCAN in VASP, a cutoff of 400 eV and no dipole correction. It has Γ alone, Gaussian smearing of 0.08 eV, whose free energy it follows, and the PAW files Al, F and O.", "search": "The kicked atoms are given one common velocity, and the rest start still, at 0 K. Velocity Verlet moves them on VASP's forces, with no thermostat and a time step that keeps each move under about 0.1 Å. As bonds stretch, the electrons are solved again from spin-polarised starts, and a lower state is taken. A trial near the threshold then goes back to about where that state became the lower. The energy that it still gains is added to the outward motion of the kicked atoms and their ligands. A trial ends once the leading atom has turned back, or has come clear, with whatever it carries, by 2.5 Å more than the covalent radii's sum and at least 4 Å, or by 0.8 Å less once it's over the whole slab and pulled by under 0.2 eV/Å. One that does neither in 1.6 ps or 700 steps, or that nears the slab's next image, counts as not leaving. One that is clear counts as leaving if it has energy to spare. That is its kinetic energy along the normal, less the binding that remains and the numerical drift of the total energy, of which a hot molecule, or one with atoms that weren't kicked, is charged only its rise's share. The binding comes from the slab and the fragment calculated apart, each neutral and as it stands. Kicks are tried until one that takes it off and one that doesn't lie within 6%. That assumes that a stronger kick never does less, which can fail where the atom runs into others or can take them with it. Where that seemed likely, a weaker kick was tried too.", "limits": "This is one site and one direction, and counts only the first flight. What leaves is taken to be neutral, and the electrons stay in their lowest state that was found. Their total spin is free to change, which a real flight may be too quick for, and would then cost more. There are no vibrations, which would spread the threshold, and no spin–orbit coupling, which would lower it for a heavy open-shell atom. It isn't the ion energy at which sputtering begins, since an ion passes on only part of its energy, and that has to be turned outwards.", "check_against_measurements": "Three thresholds in r²SCAN were checked against electron-beam damage. A threshold's largest part is the energy to free an atom, which was checked by 24 elements' cohesive energies, without zero-point or spin–orbit terms. In r²SCAN those are a mean of 0.36 eV (6%) off, and the differences between elements 0.51 eV (25%), of which 94% have the right sign. The three thresholds meet the marks that were set beforehand, and those differences miss theirs, of 20%. Neither check has a surface of this sort, so it's unchecked.", "slab": "Al₄₂F₄₂O₄₂, over 137 Å². The slab was cut from the bulk crystal, with 4 Al–O₃–Al layers, of which the lowest is held. Each outer Al and its three O were replaced by three F. Its back has the same ending, which is held too. Its lattice is r²SCAN+rVV10's, from our DFT code. Its free atoms were relaxed in r²SCAN in VASP, to a largest force of 0.02 eV/Å.", "threshold_in_r²SCAN": {"eV": 9.27, "between_eV": [9.051, 9.549], "found": "where the spare energy vanishes, by interpolation", "the_F_leaves_just_above_it_as": "F", "ratio_to_the_frozen_removal_energy": 1.18}, "the_kicked_atoms": {"about": "In r²SCAN, before the kick. Bonds are judged by distance, up to 1.25 times the covalent radii's sum, but none is counted between a compound's cations, and only one for an H on a non-metal. Bader's charges scatter by about 0.1 e between like atoms.", "kicked_mass_Da": 19.0, "depth_of_the_F_under_the_highest_atom_Å": 0.0, "bonds_to_the_rest_Å": {"F–Al": [1.76, 1.84]}, "Bader_charges_e": {"the_kicked_F": -0.86, "mean_of_the_atoms_that_hold_it": {"Al": 2.52}}, "the_slab's_gap_on_these_k_points_eV": 7.76}, "frozen_removal_energy": {"about": "The energy to take the kicked atoms far away with every atom frozen, theirs and the slab's, as single points on the r²SCAN structure. The slab and the free atoms are each neutral, and each the lowest that a few starting spins led to. The other methods start from r²SCAN's electronic states, and only rVV10 has long-range dispersion. Nothing relaxes, so it's more than a desorption energy.", "eV": {"r²SCAN": 7.85, "r²SCAN+rVV10": 7.93, "PBEsol": 7.97, "RPBE": 7.18, "HSE06": 7.55}, "the_methods": "agree that it costs energy", "spread_eV": 0.79, "spread_%_of_r²SCAN's": 10.1, "moments_in_r²SCAN_μB": {"free F": 1, "the slab that is left": 1.0}}, "trials_in_r²SCAN": [{"kick_eV": 9.051, "outcome": "F comes clear, but would fall back", "after_fs": 86, "steps_calculated": 46, "highest_rise_Å": 3.76, "kinetic_energy_along_the_normal_eV": 0.67, "binding_that_remains_eV": 0.83, "spare_eV": -0.19, "gained_by_changes_of_spin_state_eV": 0.04, "drift_of_the_total_energy_%_of_the_kick": 0.3}, {"kick_eV": 9.549, "outcome": "F leaves", "after_fs": 75, "steps_calculated": 46, "highest_rise_Å": 3.78, "kinetic_energy_along_the_normal_eV": 1.14, "binding_that_remains_eV": 0.86, "spare_eV": 0.25, "gained_by_changes_of_spin_state_eV": 0.01, "drift_of_the_total_energy_%_of_the_kick": 0.3}, {"kick_eV": 10.2, "outcome": "F leaves", "after_fs": 62, "steps_calculated": 44, "highest_rise_Å": 3.62, "kinetic_energy_along_the_normal_eV": 1.74, "binding_that_remains_eV": 0.97, "spare_eV": 0.73, "gained_by_changes_of_spin_state_eV": 0.01, "drift_of_the_total_energy_%_of_the_kick": 0.4}, {"kick_eV": 12.45, "outcome": "F leaves", "after_fs": 51, "steps_calculated": 46, "highest_rise_Å": 3.79, "kinetic_energy_along_the_normal_eV": 3.69, "binding_that_remains_eV": 1.05, "spare_eV": 2.6, "gained_by_changes_of_spin_state_eV": 0.03, "drift_of_the_total_energy_%_of_the_kick": 0.3}], "the_slowest_flight_that_left": {"about": "In r²SCAN, after the kick of 9.549 eV. The rise, the kinetic energy and the pull are along the normal, for the centre of mass of the kicked atoms with any ligands that hung on them, less any that have broken away. Their moment is that within the PAW spheres, which hold only part of it.", "columns": ["fs", "rise_Å", "kinetic_energy_eV", "the_cell's_potential_energy_eV", "pull_back_eV_per_Å", "moment_μB"], "rows": [[6.6, 0.57, 6.44, 1.8, 3.74, 0.0], [13.12, 1.06, 4.69, 3.88, 3.27, 0.0], [20.9, 1.55, 3.33, 5.43, 2.33, 0.0], [30.24, 2.04, 2.33, 6.59, 1.71, 0.0], [41.29, 2.54, 1.71, 7.28, 0.93, 0.29], [53.9, 3.04, 1.37, 7.65, 0.47, 0.39], [67.68, 3.53, 1.19, 7.78, 0.28, 0.47]], "hardest_pull_eV_per_Å": 3.84, "at_a_rise_of_Å": 0.65, "as_F_comes_clear": {"angle_from_the_normal_deg": 23, "kinetic_energy_of_its_sideways_motion_eV": 0.21, "kinetic_energy_of_the_slab_eV": 0.48, "largest_move_of_an_atom_of_the_slab_Å": 0.17}}, "least_energy_of_a_particle_that_could_give_the_kick": {"about": "By the kinematics of one elastic head-on collision, from the r²SCAN threshold. They hold only for one direct hit from behind the atom, as by an electron that has crossed a thin foil, and aren't thresholds for a plasma's ions.", "an_ion_eV": {"He": 16.1, "Ne": 9.28, "Ar": 10.6, "Kr": 15.4, "Xe": 21.0}, "an_electron_keV": 74.8}, "tests_of_the_method": {"The frozen removal energy in r²SCAN on a shifted 2×2 mesh": {"eV": 7.85, "difference_eV": 0.0, "difference_%": 0.0}, "The frozen removal energy in r²SCAN with harder or semicore PAW files at 600 eV": {"eV": 7.83, "difference_eV": -0.01, "difference_%": -0.2}}, "structure": {"about": "In Å, with atoms counted from 0.", "cell": [[12.576, 0.0, 0.0], [-6.288, 10.891, 0.0], [0.0, 0.0, 20.3]], "symbols": ["F", "F", "F", "F", "F", "F", "F", "F", "F", "F", "F", "F", "F", "F", "F", "F", "F", "F", "F", "F", "F", "Al", "Al", "Al", "Al", "Al", "Al", "Al", "Al", "Al", "Al", "Al", "Al", "Al", "Al", "O", "O", "O", "O", "O", "O", "O", "O", "O", "O", "O", "O", "O", "O", "O", "O", "O", "O", "O", "O", "O", "Al", "Al", "Al", "Al", "Al", "Al", "Al", "Al", "Al", "Al", "Al", "Al", "Al", "Al", "O", "O", "O", "O", "O", "O", "O", "O", "O", "O", "O", "O", "O", "O", "O", "O", "O", "O", "O", "O", "O", "Al", "Al", "Al", "Al", "Al", "Al", "Al", "Al", "Al", "Al", "Al", "Al", "Al", "Al", "F", "F", "F", "F", "F", "F", "F", "F", "F", "F", "F", "F", "F", "F", "F", "F", "F", "F", "F", "F", "F"], "positions": [[10.91, 0.64, 2.0], [2.077, 10.684, 2.0], [-0.618, 2.905, 2.0], [9.472, 2.679, 2.0], [0.489, 5.791, 2.0], [-2.563, 5.307, 2.0], [4.082, 8.903, 2.0], [4.981, 4.235, 2.0], [-1.516, 7.573, 2.0], [-4.002, 7.347, 2.0], [5.521, 6.863, 2.0], [2.975, 6.017, 2.0], [6.568, 9.129, 2.0], [-0.409, 10.459, 2.0], [1.928, 3.751, 2.0], [-3.462, 9.975, 2.0], [7.466, 4.461, 2.0], [6.419, 2.195, 2.001], [1.03, 8.419, 2.001], [3.873, 1.349, 2.001], [1.388, 1.123, 2.001], [3.594, 10.373, 2.824], [4.492, 5.705, 2.824], [0.001, 7.261, 2.824], [-4.49, 8.817, 2.824], [8.984, 4.149, 2.824], [5.391, 1.038, 2.824], [0.899, 2.593, 2.824], [10.78, 2.075, 3.151], [-2.694, 6.742, 3.152], [5.39, 8.298, 3.151], [1.798, 5.186, 3.152], [0.899, 9.854, 3.152], [2.696, 0.519, 3.151], [6.289, 3.631, 3.152], [4.215, 7.147, 4.065], [2.286, 2.112, 4.066], [7.873, 3.188, 4.066], [6.975, 7.856, 4.065], [9.605, 0.924, 4.065], [4.28, 0.077, 4.066], [-0.212, 1.632, 4.065], [-4.767, 10.259, 4.066], [-1.11, 6.3, 4.065], [2.483, 9.412, 4.065], [0.622, 4.035, 4.066], [-0.276, 8.703, 4.065], [5.114, 2.48, 4.065], [10.371, 3.668, 4.065], [4.981, 9.891, 4.065], [5.879, 5.224, 4.065], [6.778, 0.556, 4.066], [-3.103, 8.335, 4.065], [1.388, 6.78, 4.065], [8.707, 5.591, 4.065], [3.382, 4.744, 4.066], [8.085, 1.556, 4.882], [-0.898, 4.668, 4.882], [2.695, 7.779, 4.882], [3.594, 3.112, 4.882], [-1.796, 9.335, 4.882], [0.001, 0.0, 4.882], [7.187, 6.224, 4.882], [8.983, 4.149, 5.424], [0.001, 7.261, 5.425], [5.39, 1.038, 5.424], [0.899, 2.594, 5.424], [4.492, 5.705, 5.424], [3.594, 10.372, 5.424], [-4.491, 8.817, 5.424], [0.214, 5.628, 6.242], [-2.285, 5.15, 6.242], [1.112, 0.961, 6.242], [6.565, 9.448, 6.242], [2.972, 6.336, 6.242], [9.197, 2.517, 6.242], [-1.52, 7.892, 6.242], [5.799, 6.706, 6.242], [11.189, 0.483, 6.242], [-0.684, 10.296, 6.242], [3.87, 1.669, 6.242], [-0.622, 3.225, 6.242], [3.807, 8.74, 6.242], [1.308, 8.262, 6.242], [6.697, 2.039, 6.242], [2.206, 3.594, 6.242], [8.361, 0.113, 6.242], [-3.184, 9.818, 6.242], [4.706, 4.073, 6.242], [7.463, 4.781, 6.242], [8.299, 7.184, 6.242], [10.78, 2.075, 7.163], [1.797, 5.187, 7.163], [-2.694, 6.742, 7.163], [2.696, 0.519, 7.163], [5.391, 8.298, 7.164], [0.899, 9.854, 7.164], [6.289, 3.631, 7.163], [3.594, 3.112, 7.476], [-0.897, 4.668, 7.476], [2.695, 7.78, 7.476], [-1.796, 9.335, 7.476], [8.085, 1.556, 7.476], [0.001, 0.0, 7.475], [7.187, 6.223, 7.476], [3.107, 4.581, 8.311], [-1.926, 3.512, 8.31], [0.618, 4.355, 8.311], [-2.825, 8.179, 8.31], [2.565, 1.956, 8.31], [1.667, 6.624, 8.311], [-1.384, 6.137, 8.31], [-4.772, 10.578, 8.311], [9.601, 1.243, 8.31], [4.211, 7.467, 8.311], [5.26, 9.735, 8.31], [-0.281, 9.022, 8.311], [7.057, 0.4, 8.311], [-2.283, 10.804, 8.311], [-0.486, 1.469, 8.311], [2.209, 9.248, 8.311], [6.7, 7.692, 8.311], [5.109, 2.799, 8.311], [7.598, 3.025, 8.311], [8.702, 5.911, 8.31], [6.158, 5.068, 8.311]], "held_atoms": [0, 1, 2, 3, 4, 5, 6, 7, 8, 9, 10, 11, 12, 13, 14, 15, 16, 17, 18, 19, 20, 21, 22, 23, 24, 25, 26, 27], "kicked_atoms": [105], "direction_of_the_kick": [-0.244, 0.345, 0.906], "moves_of_over_0.2_Å_by_the_end_of_the_trial_at_9.549_eV": {"F 105": [-1.15, 1.07, 3.78]}}, "run_times": ["r²SCAN relaxation in VASP (126 atoms): 277 s on 32 vCPUs (AMD EPYC).", "single point in VASP (r²SCAN), 10 runs (125 to 126 atoms): 96 to 4,433 s each on 32 vCPUs (AMD EPYC, Intel Xeon).", "single points of a free atom or molecule in VASP, in several spin states (r²SCAN), 2 runs (1 atoms): 45 to 84 s each on 16 vCPUs (AMD EPYC).", "a leg of a r²SCAN trajectory in VASP, 8 runs (126 atoms): 1,394 to 4,896 s each on 32 vCPUs (AMD EPYC, Intel Xeon).", "single points in VASP (r²SCAN, r²SCAN+rVV10, PBEsol, RPBE), 2 runs (125 to 126 atoms): 269 to 471 s each on 32 vCPUs (AMD EPYC).", "single points of a free atom or molecule in VASP, in several spin states (r²SCAN, r²SCAN+rVV10, PBEsol, RPBE) (1 atoms): 59 s on 16 vCPUs (AMD EPYC).", "r²SCAN single point in VASP, with Bader's charges by critic2 (126 atoms): 146 s on 32 vCPUs (AMD EPYC).", "single points in VASP (r²SCAN, HSE06), 2 runs (125 to 126 atoms): 873 to 1,254 s each on 32 vCPUs (AMD EPYC, Intel Xeon).", "single points of a free atom or molecule in VASP, in several spin states (r²SCAN, HSE06) (1 atoms): 47 s on 16 vCPUs (AMD EPYC)."]}